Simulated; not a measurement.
{"formula": "Ta3Nb4Ru", "space_group": "P4/mmm", "property": "orbital make-up of the electronic states", "method": {"name": "r²SCAN, with Löwdin's projections of the states", "program": "our DFT code", "known_error": "In our tests on 61 crystals, our DFT code and VASP agreed within 0.05 eV on a centre and 1 point on a share nine times in ten, but another choice of orbitals often changes a share by 10 to 60% of itself, and typically moves a centre by 0.1 eV, or by 0.3 for an early metal's d and 0.7 for a metal's p."}, "notes": ["Our DFT code projects the states on free atoms' orbitals, made orthogonal by Löwdin's method, and our own script averages over energy, so counts and shares are approximate.", "A shell's centre is the mean energy of the middle 80% of its filled states, over all its element's atoms, and its marks are the means around their 10% and 90% points. Its count includes its share of the bonds, so a formally empty shell has one too.", "Energies are from the Fermi level, and states are counted down to −12 eV, or −17 for Ta 5d and Nb 4d. A shell may have gaps between its marks, so its centre is a mean and needn't be a level. Weight in a distant band can pull a mark far out, and the centre too.", "Densities of states are of both spins, and are converged to about 5%, except beside narrow peaks and in dips. Those at the Fermi level are averaged over about 0.1 eV, so beside a steep edge they take in its tail.", "The rest of the states lies in shells that aren't named, such as most elements' outer s, or in no orbital, as between the atoms. Most metals' empty p shells aren't projected on, so their neighbours' counts and shares take in part of that weight.", "These states are calculated without spin–orbit coupling, which would split Ta 5d."], "structure": {"cell": {"a": 3.249, "c": 13.177}, "sites": [["Ta", "1a", 0, 0, 0], ["Ta", "2g", 0, 0, 0.2535], ["Nb", "2h", 0.5, 0.5, 0.1288], ["Nb", "2h", 0.5, 0.5, 0.3815], ["Ru", "1b", 0, 0, 0.5]], "relaxed_in": "r²SCAN", "starting_structure": "a calculated one from the Alexandria database"}, "values": {"filled_shells": {"Ta 5d": {"electrons_per_atom": 3.9, "centre_eV": -1.75, "lower_mark_eV": -3.7, "upper_mark_eV": -0.4}, "Nb 4d": {"electrons_per_atom": 4.2, "centre_eV": -2.04, "lower_mark_eV": -4.1, "upper_mark_eV": -0.4}, "Ru 4d": {"electrons_per_atom": 7.3, "centre_eV": -2.97, "lower_mark_eV": -4.4, "upper_mark_eV": -1.2}}, "states_at_the_fermi_level_per_eV_per_atom": 0.92, "mean_states_per_eV_per_atom_in_ranges_from_the_fermi_level": {"−1.5 to 0 eV": 1.24, "−0.3 to 0 eV": 1.06, "0 to 0.3 eV": 0.81, "0 to 1.5 eV": 0.8}, "shares_at_the_fermi_level_percent": {"Nb 4d": 45, "Ta 5d": 34, "Ru 4d": 6, "the rest": 15}, "states_at_the_fermi_level_per_eV_per_atom_of_its_element": {"Ta 5d": 0.83, "Nb 4d": 0.82, "Ru 4d": 0.47}}, "ground_state": {"method": "r²SCAN", "program": "our DFT code", "energy_above_hull_meV_per_atom": 58, "magnetic_order": "none"}, "notes_on_the_results": {"notes": ["Within 1.5 eV of the Fermi level the density of states, per eV and atom and averaged over about 0.1 eV, is highest (1.35) at −1.30 eV. It stays above half of that from −2.03 to +0.28 eV, which reaches beyond those 1.5 eV. Within 1.5 eV of the Fermi level it is lowest (0.61) at +0.40 eV."]}, "run_times": {"this_property": ["Our DFT code, r²SCAN single point with density of states (8 atoms, 363 k-points, 2,000-point k-mesh for the density of states): 12 s on 16 vCPUs (AMD EPYC)."]}}